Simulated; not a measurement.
{"formula": "LiI", "space_group": "Fm-3m", "property": "the optical frequencies, with the atoms that move in each", "method": {"name": "lattice dynamics at Γ, starting from the crystal as relaxed in r²SCANh", "program": "our DFT code", "run_in": "r²SCANh", "as_run": ["Our DFT code calculated the vibrations at Γ by perturbation theory in r²SCANh, for the relaxed crystal."], "in_general": "The harmonic frequencies at the zone centre of the primitive cell are calculated in the ground state's own method and magnetic order, for a metal or an insulator. They leave out the longitudinal shift, anharmonicity and the rest of the zone, so they can't show that a crystal is stable. Against 15 or more crystals' measurements, r²SCAN's and HSE06's highest frequency was typically 2 or 3% off, more if soft. Our DFT code gives the force constants, or VASP the forces on displaced atoms, from which our own scripts take them. The scripts impose the crystal's symmetry and the acoustic sum rule, and find the modes."}, "notes": ["Our DFT code calculated the vibrations at Γ by perturbation theory in r²SCANh, for the relaxed crystal."], "structure": {"cell": {"a": 6.019}, "sites": [["Li", "4a", 0, 0, 0], ["I", "4b", 0.5, 0.5, 0.5]], "relaxed_in": "r²SCANh", "starting_structure": "a measured one from the Crystallography Open Database"}, "values": {"lowest_optical_vibration_at_Γ_in_cm⁻¹": 122, "highest_vibration_at_Γ_without_the_longitudinal_shift_in_cm⁻¹": 122}, "notes_on_the_results": {"notes": ["Optical vibrations at Γ in cm⁻¹: 122 (×3). Its kinetic energy is 95% Li. In a polar crystal these are the transverse frequencies.", "Each element's frequency in cm⁻¹, if one of its atoms moved in every primitive cell, all in step, with the other atoms held, as a root mean square over sites and directions: Li 119 and I 28. The root mean square of all the frequencies at Γ, with the three acoustic ones as zero, is 87 cm⁻¹."]}, "run_times": {"this_calculation": ["Our DFT code, r²SCANh DFPT Γ-point phonons with their ground state (2 atoms, 6×6×6 k-mesh): 20 s on 16 vCPUs (Intel Xeon)."]}}